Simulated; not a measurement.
{"material": "amorphous SiO₂/largely crystalline HfO₂ with an oxide layer of 75% Ce and 25% Al", "family": "dipole layers between amorphous silica and largely crystalline hafnia", "design": {"dopant": "Al", "codopant": "Ce", "share": 75}, "added_cations_1e14_per_cm2": {"Al": 1.81, "Ce": 5.44}, "method": "Learned potentials made this structure. NEP89 quenched the two films, and PET-MAD relaxed them, and then, with every mass set to 25 u, melted the middle of the stack at 5000 K, held it at 3200 K for 4.5 ps, cooled it to 1400 K in 9 ps and then to 100 K, and relaxed it. r²SCAN at 500 eV (PAW, Γ point, dipole correction) then relaxed it for up to 12 steps, towards 0.12 eV/Å. Atoms tagged 0 stayed where the potentials put them, and those tagged 2 moved as one body. The undoped stacks' and crystalline oxides' values were calculated beforehand in the DFT code, with the same PAW files. A threshold shift is the vacuum step of a blank, which is the same stack with a layer of HfO₂, less this stack's.", "check_against_measurements": "This method missed its check: for six elements, differences between mean shifts were 0.32 V off, where 0.25 was allowed and predicting no change gives 0.44. That supports a large change's direction, and not its size. The other quantities are unchecked. Measured with Al alone, in other stacks: +40 mV for each 10¹⁴/cm² (Suarez-Segovia et al., IEEE Electron Device Letters), and +0.12 V for 0.56 nm of its oxide (Zheng et al., IEEE Transactions on Electron Devices, 2022). No measured shift was compared for Ce.", "limits": "There is no silicon channel, gate metal or fixed charge, and the layer was put at the interface by hand. The potentials have no explicit long-range electrostatics. PET-MAD's energies favour large dipoles more than r²SCAN's do, so it probably exaggerates differences between layers. The slab's free faces can set its gap. The melt's height is fixed by an assumed volume for each oxide, which the added thickness mostly repeats.", "note": "This is one small glass. Its step scatters from glass to glass by 0.6 to 1.2 V, depending on the layer, so only the mean of many is a prediction. A state's shares are as the DFT code divides it among the atoms, and another division would give other shares.", "zero_of_the_shifts": "The blank only adds HfO₂ to HfO₂, which should shift nothing, yet its vacuum step lies 0.26 ± 0.05 V from that of the stack with no layer, for an unknown cause. So the zero of these shifts is unsure by about that much, and those from the blank were mostly more negative than the measured ones.", "threshold_shift_of_all_cells_V": {"mean": -0.369, "standard_error": 0.062, "cells": 121, "mean_from_the_stack_with_no_layer": -0.102}, "r2SCAN": {"vacuum_step_hafnia_less_silica_eV": -1.459, "slab_gap_eV": 1.639, "highest_filled_state_shares": {"Si": 0.01, "O": 0.93, "Hf": 0.01, "Ce": 0.04, "Al": 0.0}, "lowest_empty_state_shares": {"Si": 0.0, "O": 0.04, "Hf": 0.0, "Ce": 0.96, "Al": 0.0}, "threshold_shift_V": -0.393, "largest_force_left_eV_per_angstrom": 0.495, "dopants": {"Al": {"effective_coordination_number": 4.38, "oxygen_bond_angstrom": 1.808, "share_of_its_oxygens_on_Si": 0.44, "share_of_its_oxygens_on_Hf": 0.67}, "Ce": {"effective_coordination_number": 4.16, "oxygen_bond_angstrom": 2.175, "share_of_its_oxygens_on_Si": 0.65, "share_of_its_oxygens_on_Hf": 0.35}}, "Si_O_Si_bridges": 38, "oxygens_on_one_Si": 20, "O_O_bonds": 0}, "structure_from_the_learned_potentials": {"cell_angstrom": [10.5, 10.5, 29.0], "elements": "Si Si Si O O O O O Si O O O O O O O O O Si O Si O O O Si O O O O O Si O Si O O Si Si O Si Si Si O O O Si O O O Si O O Si O Si Si O O O O O O O O Si O O O Si Si O Si Si Hf O O Hf Hf O Hf O O O O O O Hf O Hf O Hf Hf O O Hf Hf O O O O Hf O O Hf O O O O Hf Hf Hf O Hf O O O O O Hf O O O O O Hf O Hf Hf O Hf O O O Hf O Hf O O O O O Hf O O O Ce O O O Al Ce O O Al Ce O O O Ce O Ce O O Ce O O O O", "tags": "10100011001001011011010010101011010110001111011001101101000110010101100012212221222112122222121212221112112111221111212111212122111122222121112111111111111111111111111", "positions_angstrom": [[5.749, 9.376, 10.635], [5.356, 6.507, 5.767], [5.578, 1.505, 9.097], [4.18, 5.397, 5.606], [1.628, 4.806, 5.535], [1.114, 8.47, 7.701], [4.879, 2.183, 10.422], [4.333, 6.531, 14.547], [8.049, 5.33, 5.979], [6.78, 2.412, 8.432], [8.862, 9.883, 13.976], [6.089, 2.103, 5.915], [2.906, 4.525, 7.83], [6.812, 9.157, 11.79], [0.042, 10.028, 5.903], [9.576, 2.731, 13.331], [4.144, 6.709, 11.843], [6.75, 5.894, 5.174], [3.123, 5.559, 9.041], [6.652, 5.57, 11.552], [1.043, 8.726, 6.109], [5.544, 8.072, 9.653], [2.514, 9.02, 5.55], [9.442, 9.755, 8.235], [0.792, 1.817, 9.356], [4.476, 9.098, 7.453], [1.488, 7.353, 12.204], [7.927, 3.803, 6.487], [9.418, 8.04, 11.962], [8.487, 1.21, 6.684], [0.879, 7.318, 15.798], [2.124, 1.052, 9.832], [0.017, 8.71, 8.859], [0.325, 4.235, 11.657], [3.513, 2.834, 5.893], [10.5, 9.824, 14.114], [0.123, 2.644, 12.117], [0.571, 7.324, 5.449], [4.574, 1.642, 6.266], [4.758, 7.742, 8.287], [5.195, 2.734, 11.953], [10.304, 1.783, 10.725], [6.165, 0.095, 9.613], [4.432, 4.199, 12.09], [0.358, 5.767, 5.888], [1.024, 3.39, 9.198], [0.756, 9.053, 10.245], [5.62, 6.753, 7.35], [9.351, 6.058, 8.413], [1.783, 5.628, 9.986], [9.48, 4.999, 9.633], [4.083, 9.208, 5.872], [4.537, 5.198, 9.755], [0.514, 4.613, 10.086], [9.804, 0.37, 7.106], [9.592, 7.442, 9.162], [4.896, 7.964, 5.148], [0.142, 5.61, 7.508], [4.504, 1.344, 7.871], [6.76, 2.822, 12.262], [9.826, 8.858, 19.243], [0.369, 1.413, 7.811], [4.37, 0.25, 5.449], [5.076, 5.523, 11.276], [9.456, 5.36, 5.152], [7.665, 7.402, 14.067], [3.315, 7.041, 8.454], [0.426, 8.452, 11.738], [5.192, 5.396, 15.307], [8.207, 6.273, 7.299], [3.06, 4.377, 6.207], [7.349, 2.369, 6.896], [6.164, 7.326, 18.249], [9.803, 5.1, 23.796], [6.306, 7.907, 23.851], [8.097, 10.014, 19.763], [1.057, 9.058, 23.42], [9.805, 10.35, 23.797], [8.054, 3.807, 23.425], [6.489, 8.871, 19.662], [1.055, 7.588, 22.03], [1.053, 5.064, 21.838], [2.804, 5.1, 23.791], [0.428, 8.38, 14.658], [9.547, 2.097, 16.421], [2.805, 1.224, 22.321], [4.445, 6.064, 18.209], [8.057, 9.057, 23.424], [6.302, 2.657, 23.852], [6.304, 1.221, 22.327], [1.054, 3.808, 23.419], [8.052, 2.336, 22.038], [6.287, 3.696, 20.059], [2.806, 6.474, 22.321], [8.04, 4.86, 19.732], [4.563, 10.313, 21.839], [8.177, 6.356, 18.229], [2.806, 7.91, 23.847], [4.56, 5.064, 21.84], [4.555, 3.808, 23.422], [2.737, 3.633, 19.878], [2.85, 6.161, 20.224], [1.008, 10.137, 19.745], [8.056, 7.587, 22.035], [4.079, 4.286, 15.727], [6.474, 2.095, 16.511], [8.054, 5.061, 21.841], [2.874, 7.337, 18.411], [8.12, 6.712, 15.814], [2.777, 2.17, 18.378], [4.558, 7.588, 22.033], [9.803, 1.222, 22.324], [2.593, 8.908, 19.67], [0.637, 0.508, 14.955], [5.823, 0.236, 14.944], [6.284, 6.212, 20.079], [8.054, 10.312, 21.842], [6.298, 2.246, 18.58], [6.304, 5.098, 23.799], [7.311, 8.533, 16.882], [4.549, 8.57, 18.162], [1.546, 2.199, 12.78], [1.053, 10.313, 21.837], [9.775, 2.252, 18.477], [9.808, 7.91, 23.848], [4.56, 10.009, 19.626], [4.559, 9.058, 23.422], [1.053, 2.337, 22.03], [1.049, 4.79, 19.737], [2.804, 0.905, 20.148], [6.317, 0.886, 20.185], [8.032, 0.725, 18.201], [6.306, 6.472, 22.325], [4.556, 2.338, 22.032], [9.804, 6.473, 22.323], [6.305, 10.348, 23.8], [2.806, 10.35, 23.79], [0.747, 9.846, 12.622], [2.803, 2.66, 23.845], [1.332, 5.971, 15.007], [4.518, 4.745, 19.739], [1.011, 0.868, 18.238], [9.805, 2.66, 23.849], [8.033, 3.377, 18.318], [4.725, 2.251, 15.354], [9.732, 6.231, 20.217], [9.771, 0.898, 20.197], [9.833, 3.697, 19.978], [9.841, 7.123, 18.58], [7.88, 4.523, 13.099], [2.064, 7.93, 16.694], [0.996, 6.351, 18.473], [8.043, 8.611, 12.863], [7.479, 0.081, 15.943], [6.153, 4.423, 14.404], [8.798, 5.069, 14.92], [2.703, 2.047, 16.267], [2.78, 0.566, 11.775], [9.97, 7.243, 16.681], [0.655, 2.561, 15.355], [6.225, 6.099, 16.394], [4.57, 3.302, 18.227], [2.724, 6.03, 13.265], [4.272, 9.764, 11.255], [4.343, 1.785, 12.976], [0.98, 3.408, 18.016], [4.554, 0.842, 18.194]]}, "structure_after_r2SCAN": {"cell_angstrom": [10.5, 10.5, 29.0], "elements": "Si Si Si O O O O O Si O O O O O O O O O Si O Si O O O Si O O O O O Si O Si O O Si Si O Si Si Si O O O Si O O O Si O O Si O Si Si O O O O O O O O Si O O O Si Si O Si Si Hf O O Hf Hf O Hf O O O O O O Hf O Hf O Hf Hf O O Hf Hf O O O O Hf O O Hf O O O O Hf Hf Hf O Hf O O O O O Hf O O O O O Hf O Hf Hf O Hf O O O Hf O Hf O O O O O Hf O O O Ce O O O Al Ce O O Al Ce O O O Ce O Ce O O Ce O O O O", "tags": "10100011001001011011010010101011010110001111011001101101000110010101100012212221222112122222121212221112112111221111212111212122111122222121112111111111111111111111111", "positions_angstrom": [[5.656, 9.334, 10.609], [5.356, 6.507, 5.767], [5.576, 1.496, 9.103], [4.18, 5.397, 5.606], [1.628, 4.806, 5.535], [1.114, 8.47, 7.701], [4.896, 2.187, 10.408], [3.675, 6.144, 14.746], [8.049, 5.33, 5.979], [6.78, 2.412, 8.432], [8.325, 9.715, 13.958], [6.089, 2.103, 5.915], [2.906, 4.525, 7.83], [6.585, 9.015, 11.851], [0.042, 10.028, 5.903], [9.417, 2.705, 13.12], [3.988, 6.524, 12.018], [6.75, 5.894, 5.174], [3.063, 5.568, 9.034], [6.472, 5.359, 11.492], [1.043, 8.726, 6.109], [5.555, 8.025, 9.64], [2.514, 9.02, 5.55], [9.442, 9.755, 8.235], [0.787, 1.816, 9.324], [4.476, 9.098, 7.453], [1.348, 7.525, 12.262], [7.927, 3.803, 6.487], [9.184, 7.858, 11.926], [8.487, 1.21, 6.684], [0.169, 7.151, 15.685], [2.079, 0.993, 9.801], [0.017, 8.71, 8.859], [0.386, 4.176, 11.642], [3.513, 2.834, 5.893], [9.953, 9.855, 14.122], [0.078, 2.563, 12.023], [0.571, 7.324, 5.449], [4.574, 1.642, 6.266], [4.758, 7.742, 8.287], [4.962, 2.533, 12.013], [10.212, 1.792, 10.604], [6.15, 0.075, 9.645], [4.231, 4.008, 12.152], [0.358, 5.767, 5.888], [1.075, 3.383, 9.197], [0.617, 9.09, 10.313], [5.62, 6.753, 7.35], [9.351, 6.058, 8.413], [1.713, 5.675, 9.973], [9.472, 4.971, 9.626], [4.083, 9.208, 5.872], [4.386, 5.133, 9.835], [0.509, 4.592, 10.066], [9.804, 0.37, 7.106], [9.611, 7.429, 9.17], [4.896, 7.964, 5.148], [0.142, 5.61, 7.508], [4.504, 1.344, 7.871], [6.483, 2.636, 12.539], [9.044, 8.307, 19.153], [0.369, 1.413, 7.811], [4.37, 0.25, 5.449], [4.867, 5.343, 11.371], [9.456, 5.36, 5.152], [7.521, 7.042, 14.046], [3.315, 7.041, 8.454], [0.14, 8.446, 11.768], [4.722, 5.003, 15.201], [8.207, 6.273, 7.299], [3.06, 4.377, 6.207], [7.349, 2.369, 6.896], [5.373, 6.785, 18.187], [8.978, 4.499, 23.702], [5.481, 7.306, 23.757], [7.304, 9.435, 19.67], [0.231, 8.457, 23.326], [8.98, 9.749, 23.703], [7.228, 3.207, 23.331], [5.706, 8.313, 19.604], [0.23, 6.987, 21.936], [0.228, 4.463, 21.744], [1.978, 4.5, 23.697], [-0.08, 8.484, 14.804], [8.696, 1.64, 16.368], [1.98, 0.624, 22.227], [3.631, 5.513, 18.123], [7.231, 8.456, 23.33], [5.476, 2.057, 23.758], [5.478, 0.62, 22.233], [0.229, 3.207, 23.326], [7.227, 1.736, 21.944], [5.473, 3.133, 19.959], [1.98, 5.874, 22.228], [7.237, 4.302, 19.632], [3.738, 9.713, 21.745], [7.494, 5.807, 18.1], [1.98, 7.31, 23.753], [3.735, 4.464, 21.746], [3.73, 3.207, 23.328], [1.891, 3.08, 19.744], [2.017, 5.578, 20.138], [0.214, 9.589, 19.66], [7.23, 6.986, 21.942], [3.913, 3.605, 15.204], [5.661, 1.439, 16.401], [7.228, 4.46, 21.747], [2.082, 6.795, 18.376], [7.471, 6.068, 15.749], [1.953, 1.633, 18.292], [3.732, 6.988, 21.939], [8.977, 0.621, 22.23], [1.792, 8.354, 19.631], [-0.01, 0.669, 14.805], [4.94, -0.501, 14.954], [5.505, 5.641, 19.968], [7.228, 9.711, 21.748], [5.48, 1.695, 18.473], [5.479, 4.497, 23.705], [6.548, 7.993, 16.814], [3.768, 8.022, 18.122], [1.448, 1.988, 12.621], [0.228, 9.713, 21.744], [8.923, 1.68, 18.41], [8.982, 7.309, 23.754], [3.744, 9.48, 19.54], [3.733, 8.457, 23.328], [0.227, 1.736, 21.936], [0.201, 4.25, 19.641], [1.998, 0.337, 20.064], [5.471, 0.324, 20.064], [7.235, 0.16, 18.111], [5.481, 5.871, 22.231], [3.73, 1.738, 21.938], [8.978, 5.872, 22.229], [5.48, 9.747, 23.706], [1.981, 9.75, 23.696], [0.234, 9.844, 12.651], [1.977, 2.06, 23.752], [0.656, 5.934, 14.706], [3.702, 4.176, 19.632], [0.195, 0.371, 18.177], [8.98, 2.059, 23.755], [7.197, 2.836, 18.218], [3.824, 1.453, 15.345], [8.95, 5.665, 20.114], [8.951, 0.315, 20.111], [8.998, 3.114, 19.911], [9.093, 6.605, 18.464], [7.698, 4.349, 12.975], [1.312, 7.552, 16.738], [0.203, 5.795, 18.349], [7.782, 8.323, 12.874], [6.692, -0.544, 15.863], [6.077, 4.876, 14.284], [8.559, 4.46, 15.111], [1.914, 1.799, 16.253], [2.492, 0.247, 11.711], [9.254, 6.88, 16.533], [-0.338, 2.652, 15.476], [5.562, 5.528, 16.51], [3.77, 2.762, 18.116], [2.296, 5.878, 13.173], [4.126, 9.682, 11.082], [4.079, 1.468, 12.871], [0.06, 2.937, 17.891], [3.677, 0.294, 18.058]]}, "run_times": ["melt and quench of 2 cells with the learned potential PET-MAD, 64 runs (167 atoms): 2,063 to 5,557 s each on 4 vCPUs (AMD EPYC, Intel Xeon).", "r²SCAN relaxation, 128 runs (167 atoms): 404 to 10,695 s each on 16 vCPUs (AMD EPYC, Intel Xeon).", "HSE06 single point, 3 runs (167 atoms): 471 to 1,102 s each on 16 vCPUs (AMD EPYC, Intel Xeon)."]}